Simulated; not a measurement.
{"material": "amorphous SiO₂/largely crystalline HfO₂ with an oxide layer of 50% P and 50% W", "family": "dipole layers between amorphous silica and largely crystalline hafnia", "design": {"dopant": "W", "codopant": "P", "share": 50}, "added_cations_1e14_per_cm2": {"P": 3.63, "W": 3.63}, "method": "Learned potentials made this structure. NEP89 quenched the two films, and PET-MAD relaxed them, and then, with every mass set to 25 u, melted the middle of the stack at 5000 K, held it at 3200 K for 4.5 ps, cooled it to 1400 K in 9 ps and then to 100 K, and relaxed it. r²SCAN at 500 eV (PAW, Γ point, dipole correction) then relaxed it for up to 12 steps, towards 0.12 eV/Å. Atoms tagged 0 stayed where the potentials put them, and those tagged 2 moved as one body. The undoped stacks' and crystalline oxides' values were calculated beforehand in the DFT code, with the same PAW files. A threshold shift is the vacuum step of a blank, which is the same stack with a layer of HfO₂, less this stack's. In trials with P alone, no chain of bonds joined the silica to the hafnia in 3 of 16 cells. The shift of such a cell is that of two separate faces with the oxide between them, and not of a bonded gate stack.", "check_against_measurements": "This method missed its check: for six elements, differences between mean shifts were 0.32 V off, where 0.25 was allowed and predicting no change gives 0.44. That supports a large change's direction, and not its size. The other quantities are unchecked. No measured shift was compared for P. No measured shift was compared for W.", "limits": "There is no silicon channel, gate metal or fixed charge, and the layer was put at the interface by hand. The potentials have no explicit long-range electrostatics. PET-MAD's energies favour large dipoles more than r²SCAN's do, so it probably exaggerates differences between layers. The slab's free faces can set its gap. The melt's height is fixed by an assumed volume for each oxide, which the added thickness mostly repeats.", "note": "This is one small glass. Its step scatters from glass to glass by 0.6 to 1.2 V, depending on the layer, so only the mean of many is a prediction. A state's shares are as the DFT code divides it among the atoms, and another division would give other shares.", "zero_of_the_shifts": "The blank only adds HfO₂ to HfO₂, which should shift nothing, yet its vacuum step lies 0.26 ± 0.05 V from that of the stack with no layer, for an unknown cause. So the zero of these shifts is unsure by about that much, and those from the blank were mostly more negative than the measured ones.", "threshold_shift_of_all_cells_V": {"mean": -0.335, "standard_error": 0.097, "cells": 124, "mean_from_the_stack_with_no_layer": -0.058}, "r2SCAN": {"vacuum_step_hafnia_less_silica_eV": -0.675, "slab_gap_eV": 2.821, "highest_filled_state_shares": {"O": 0.95, "Si": 0.0, "Hf": 0.05, "P": 0.0, "W": 0.0}, "lowest_empty_state_shares": {"O": 0.38, "Si": 0.0, "Hf": 0.06, "P": 0.0, "W": 0.55}, "threshold_shift_V": -1.18, "largest_force_left_eV_per_angstrom": 0.08, "dopants": {"P": {"effective_coordination_number": 3.97, "oxygen_bond_angstrom": 1.542, "share_of_its_oxygens_on_Si": 0.12, "share_of_its_oxygens_on_Hf": 0.75}, "W": {"effective_coordination_number": 4.44, "oxygen_bond_angstrom": 1.827, "share_of_its_oxygens_on_Si": 0.11, "share_of_its_oxygens_on_Hf": 0.58}}, "Si_O_Si_bridges": 46, "oxygens_on_one_Si": 4, "O_O_bonds": 0}, "structure_from_the_learned_potentials": {"cell_angstrom": [10.5, 10.5, 31.0], "elements": "O O O O O O O O O O Si O O Si O Si O Si Si Si O O Si O Si Si O O O O O O O O O Si Si Si Si O O O O Si Si Si Si O O O O O O Si O Si Si Si O Si Si O O O Si O O O O O O O Hf O O Hf O O O Hf Hf O Hf O Hf Hf Hf Hf O Hf O O Hf O O O Hf Hf Hf O O O O O O O O O O O O Hf Hf O Hf Hf O O O Hf O O Hf O O O O O Hf O O O O O O Hf O O Hf O O O O Hf O O O P O O O O O W O O O O W P O O W P O O O O O O O P O W", "tags": "000000101001100110010111001110000001011111110011010100101011101010111111111211222211112211212122112222211112221211221211111121212122122122112222111111111111111111111111111111", "positions_angstrom": [[5.554, 1.892, 6.465], [6.562, 4.452, 5.957], [10.26, 9.547, 7.902], [0.335, 1.472, 9.021], [4.855, 10.169, 7.83], [3.696, 0.195, 5.489], [9.469, 4.45, 12.33], [0.95, 10.071, 5.576], [1.629, 9.44, 13.129], [6.982, 8.707, 7.93], [5.445, 3.518, 6.759], [3.236, 7.477, 13.672], [4.726, 0.872, 11.669], [2.313, 3.588, 6.393], [0.058, 5.784, 8.168], [3.545, 7.124, 9.874], [2.004, 4.708, 12.72], [0.138, 5.9, 6.554], [1.889, 1.726, 8.625], [4.38, 7.762, 12.58], [4.656, 7.613, 8.735], [2.039, 7.063, 9.256], [2.144, 8.466, 14.324], [8.319, 4.426, 10.009], [2.177, 0.62, 5.949], [10.296, 10.442, 9.231], [6.839, 4.24, 12.624], [2.006, 1.176, 12.032], [8.315, 2.205, 11.702], [8.821, 9.131, 5.872], [3.919, 3.954, 6.301], [5.776, 3.847, 8.349], [0.394, 7.495, 6.204], [2.238, 0.575, 7.557], [6.264, 9.827, 5.689], [5.757, 10.118, 11.684], [7.304, 8.705, 6.317], [3.37, 1.638, 11.263], [0.867, 5.956, 9.528], [6.183, 3.781, 20.214], [8.86, 0.144, 9.991], [6.028, 5.398, 10.32], [3.674, 8.121, 11.145], [2.68, 4.544, 11.243], [7.601, 5.665, 6.399], [6.919, 4.729, 9.153], [8.609, 0.636, 11.538], [5.26, 9.094, 12.849], [7.612, 5.646, 8.022], [3.636, 5.697, 10.655], [9.173, 5.46, 5.953], [9.946, 0.271, 12.412], [2.057, 3.175, 7.94], [10.387, 9.056, 6.36], [0.812, 9.847, 10.435], [5.102, 0.3, 6.345], [6.484, 5.638, 11.864], [5.566, 8.991, 8.695], [1.462, 4.565, 10.156], [0.979, 10.393, 11.989], [8.259, 3.426, 12.765], [7.103, 7.134, 5.862], [5.37, 6.489, 12.632], [1.957, 2.213, 5.527], [9.039, 5.445, 11.114], [1.336, 4.87, 6.043], [5.841, 9.48, 10.199], [7.894, 6.448, 11.71], [3.589, 3.226, 11.41], [10.236, 6.395, 10.603], [3.026, 1.444, 9.709], [7.275, 10.44, 12.121], [7.29, 9.334, 16.117], [9.194, 4.623, 19.507], [8.314, 6.912, 18.304], [1.318, 7.251, 23.979], [5.069, 2.09, 21.77], [8.343, 1.668, 21.924], [8.318, 5.885, 25.455], [10.068, 4.586, 25.084], [4.82, 2.002, 23.982], [4.82, 5.882, 25.451], [4.867, 8.337, 19.815], [8.182, 6.919, 21.704], [8.25, 2.952, 20.346], [8.833, 8.738, 19.445], [6.566, 9.835, 25.081], [6.571, 4.589, 25.082], [10.183, 7.333, 19.948], [6.798, 0.182, 21.196], [6.566, 8.362, 23.689], [1.202, 6.702, 21.94], [1.317, 2.0, 23.983], [1.396, 2.472, 18.394], [1.317, 8.691, 25.504], [8.316, 0.633, 25.458], [1.306, 0.258, 18.108], [10.172, 0.436, 21.377], [10.066, 9.836, 25.082], [3.069, 3.112, 23.697], [10.068, 3.112, 23.695], [8.315, 8.692, 25.501], [4.821, 3.442, 25.508], [9.566, 6.095, 15.748], [8.615, 9.682, 21.32], [5.012, 7.031, 21.68], [8.194, 4.41, 21.753], [4.814, 0.633, 25.454], [10.068, 8.362, 23.692], [3.068, 8.363, 23.692], [7.182, 1.369, 19.712], [8.317, 7.25, 23.976], [2.971, 6.218, 21.288], [0.643, 5.602, 18.0], [4.817, 7.251, 23.977], [3.069, 4.586, 25.084], [10.213, 10.289, 19.352], [1.319, 5.881, 25.452], [3.09, 8.305, 20.87], [6.6, 5.659, 21.404], [1.835, 8.852, 18.417], [10.25, 2.328, 20.314], [9.288, 5.046, 17.537], [3.263, 2.728, 14.466], [8.319, 3.443, 25.508], [6.774, 8.948, 19.941], [10.065, 5.833, 23.496], [2.274, 0.727, 19.878], [8.318, 2.0, 23.983], [4.844, 10.051, 21.0], [1.317, 3.44, 25.511], [3.06, 0.584, 23.497], [8.887, 8.419, 15.176], [3.068, 5.835, 23.497], [10.064, 0.584, 23.498], [2.812, 10.2, 21.548], [4.818, 8.69, 25.505], [6.565, 0.584, 23.497], [9.896, 5.878, 21.212], [3.023, 6.42, 19.258], [1.315, 0.632, 25.456], [6.57, 5.834, 23.494], [6.571, 3.113, 23.694], [3.066, 9.838, 25.082], [8.155, 0.648, 15.46], [0.066, 8.008, 17.027], [8.477, 2.925, 14.268], [3.977, 9.769, 16.659], [6.004, 6.51, 19.179], [1.593, 4.433, 20.697], [2.937, 9.19, 15.571], [0.128, 0.785, 16.471], [1.539, 1.801, 21.878], [1.768, 7.048, 18.018], [7.133, 5.077, 17.363], [4.492, 4.594, 21.619], [5.304, 10.02, 15.939], [1.533, 4.525, 15.572], [9.462, 1.867, 15.568], [4.83, 3.292, 20.85], [0.762, 7.658, 14.689], [8.106, 9.586, 17.742], [1.64, 2.696, 20.138], [6.874, 6.498, 17.864], [9.227, 3.089, 16.87], [0.411, 2.262, 14.354], [3.196, 0.469, 17.165], [2.666, 6.835, 16.601], [6.421, 7.484, 16.795], [1.014, 9.613, 21.889], [3.68, 2.981, 19.905], [10.041, 7.544, 15.674], [4.341, 8.876, 17.882], [1.784, 3.54, 14.21]]}, "structure_after_r2SCAN": {"cell_angstrom": [10.5, 10.5, 31.0], "elements": "O O O O O O O O O O Si O O Si O Si O Si Si Si O O Si O Si Si O O O O O O O O O Si Si Si Si O O O O Si Si Si Si O O O O O O Si O Si Si Si O Si Si O O O Si O O O O O O O Hf O O Hf O O O Hf Hf O Hf O Hf Hf Hf Hf O Hf O O Hf O O O Hf Hf Hf O O O O O O O O O O O O Hf Hf O Hf Hf O O O Hf O O Hf O O O O O Hf O O O O O O Hf O O Hf O O O O Hf O O O P O O O O O W O O O O W P O O W P O O O O O O O P O W", "tags": "000000101001100110010111001110000001011111110011010100101011101010111111111211222211112211212122112222211112221211221211111121212122122122112222111111111111111111111111111111", "positions_angstrom": [[5.554, 1.892, 6.465], [6.562, 4.452, 5.957], [10.26, 9.547, 7.902], [0.335, 1.472, 9.021], [4.855, 10.169, 7.83], [3.696, 0.195, 5.489], [9.402, 4.472, 12.32], [0.95, 10.071, 5.576], [1.61, 9.456, 13.026], [6.982, 8.707, 7.93], [5.445, 3.518, 6.759], [3.154, 7.506, 13.669], [4.68, 0.873, 11.675], [2.313, 3.588, 6.393], [0.058, 5.784, 8.168], [3.534, 7.129, 9.869], [1.957, 4.743, 12.703], [0.138, 5.9, 6.554], [1.889, 1.726, 8.625], [4.31, 7.788, 12.587], [4.656, 7.613, 8.735], [2.028, 7.066, 9.25], [2.013, 8.49, 14.263], [8.298, 4.438, 10.017], [2.177, 0.62, 5.949], [10.296, 10.442, 9.231], [6.744, 4.265, 12.494], [1.935, 1.231, 11.988], [8.259, 2.22, 11.647], [8.821, 9.131, 5.872], [3.919, 3.954, 6.301], [5.776, 3.847, 8.349], [0.394, 7.495, 6.204], [2.238, 0.575, 7.557], [6.264, 9.827, 5.689], [5.719, 10.127, 11.685], [7.304, 8.705, 6.317], [3.335, 1.657, 11.264], [0.857, 5.961, 9.532], [5.856, 4.019, 20.051], [8.843, 0.154, 9.963], [6.016, 5.494, 10.25], [3.636, 8.135, 11.135], [2.654, 4.555, 11.245], [7.601, 5.665, 6.399], [6.919, 4.729, 9.153], [8.57, 0.65, 11.503], [5.216, 9.108, 12.854], [7.612, 5.646, 8.022], [3.618, 5.704, 10.658], [9.173, 5.46, 5.953], [9.908, 0.304, 12.373], [2.057, 3.175, 7.94], [10.387, 9.056, 6.36], [0.799, 9.84, 10.412], [5.102, 0.3, 6.345], [6.432, 5.703, 11.809], [5.566, 8.991, 8.695], [1.448, 4.566, 10.144], [0.937, 10.428, 11.948], [8.156, 3.462, 12.679], [7.103, 7.134, 5.862], [5.317, 6.525, 12.606], [1.957, 2.213, 5.527], [9.008, 5.485, 11.113], [1.336, 4.87, 6.043], [5.818, 9.487, 10.2], [7.86, 6.491, 11.693], [3.565, 3.241, 11.408], [10.223, 6.408, 10.602], [3.028, 1.447, 9.704], [7.241, 10.452, 12.103], [7.049, 9.462, 15.948], [8.913, 4.836, 19.345], [8.024, 7.1, 18.136], [1.002, 7.511, 23.809], [4.744, 2.333, 21.6], [8.024, 1.912, 21.749], [8.002, 6.146, 25.284], [9.752, 4.846, 24.913], [4.504, 2.262, 23.812], [4.504, 6.143, 25.281], [4.596, 8.549, 19.692], [7.875, 7.153, 21.498], [7.939, 3.173, 20.166], [8.537, 8.93, 19.313], [6.25, 10.095, 24.911], [6.255, 4.85, 24.912], [9.906, 7.53, 19.76], [6.498, 0.42, 21.037], [6.25, 8.622, 23.519], [0.892, 6.945, 21.773], [1.001, 2.26, 23.813], [1.114, 2.692, 18.231], [1.001, 8.951, 25.334], [8.0, 0.893, 25.288], [1.064, 0.415, 17.997], [9.869, 0.663, 21.205], [9.75, 10.097, 24.912], [2.753, 3.372, 23.527], [9.752, 3.372, 23.525], [7.999, 8.952, 25.331], [4.505, 3.702, 25.338], [9.345, 6.202, 15.562], [8.317, 9.915, 21.171], [4.714, 7.263, 21.513], [7.887, 4.639, 21.577], [4.498, 0.893, 25.284], [9.752, 8.622, 23.522], [2.752, 8.623, 23.522], [6.866, 1.592, 19.542], [8.001, 7.51, 23.806], [2.654, 6.452, 21.13], [0.35, 5.766, 17.837], [4.501, 7.511, 23.807], [2.753, 4.846, 24.914], [9.94, 10.455, 19.208], [1.003, 6.142, 25.282], [2.784, 8.525, 20.708], [6.302, 5.888, 21.246], [1.562, 9.014, 18.258], [9.933, 2.526, 20.11], [8.987, 5.211, 17.378], [3.082, 2.655, 14.398], [8.003, 3.703, 25.338], [6.483, 9.18, 19.795], [9.749, 6.094, 23.326], [1.988, 0.958, 19.745], [8.002, 2.26, 23.813], [4.554, 10.26, 20.872], [1.001, 3.7, 25.341], [2.744, 0.844, 23.327], [8.653, 8.525, 14.993], [2.752, 6.095, 23.327], [9.748, 0.844, 23.328], [2.525, 10.414, 21.402], [4.502, 8.951, 25.335], [6.249, 0.845, 23.327], [9.613, 6.095, 21.038], [2.733, 6.595, 19.108], [0.999, 0.892, 25.286], [6.254, 6.094, 23.324], [6.255, 3.373, 23.524], [2.75, 10.098, 24.912], [7.94, 0.774, 15.341], [-0.182, 8.138, 16.843], [8.262, 3.031, 14.207], [3.751, 9.951, 16.541], [5.714, 6.724, 19.011], [1.23, 4.687, 20.511], [2.738, 9.328, 15.466], [-0.103, 0.91, 16.379], [1.216, 2.087, 21.71], [1.479, 7.204, 17.866], [6.84, 5.255, 17.216], [4.176, 4.83, 21.48], [5.076, 10.218, 15.826], [1.524, 4.562, 15.564], [9.227, 2.001, 15.51], [4.509, 3.543, 20.69], [0.557, 7.762, 14.524], [7.84, 9.724, 17.574], [1.325, 2.943, 19.97], [6.586, 6.681, 17.702], [8.945, 3.216, 16.814], [0.192, 2.41, 14.306], [2.945, 0.642, 17.03], [2.376, 6.996, 16.442], [6.139, 7.643, 16.606], [0.722, 9.866, 21.756], [3.352, 3.239, 19.75], [9.812, 7.656, 15.491], [4.094, 9.057, 17.757], [1.662, 3.576, 14.188]]}, "run_times": ["melt and quench of 2 cells with the learned potential PET-MAD, 64 runs (174 atoms): 2,220 to 6,675 s each on 4 vCPUs (AMD EPYC, Intel Xeon).", "r²SCAN relaxation, 128 runs (174 atoms): 137 to 687 s each on 16 vCPUs (AMD EPYC, Intel Xeon).", "HSE06 single point, 4 runs (174 atoms): 412 to 804 s each on 16 vCPUs (AMD EPYC, Intel Xeon)."]}